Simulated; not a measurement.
{"property": "adsorption energy", "adsorbate": "GeH4", "adsorbate_name": "germane", "adsorbate_formula": "H4Ge", "surface": "bare Ta(110)", "series": ["Adsorption of the hydrides of Ge, As, Se and Br on bare Ta(110), changing the element", "Adsorption of the compounds MH4 on bare Ta(110), changing the central atom M", "Adsorption of GeH4 on the close-packed faces of bare metals, changing the metal"], "definition": "The energy of the slab with one adsorbate, less those of the relaxed clean slab and the free adsorbate, so that a negative one means binding. It has no zero-point, thermal or spin–orbit term.", "method": "Plane-wave PAW DFT, with a dipole correction and Gaussian smearing of 0.2 eV, extrapolated to none. r²SCAN+rVV10 relaxed the slabs at a cutoff of 570 eV with a shifted 3×3 mesh. rev-vdW-DF2, vdW-DF2 and RPBE each relaxed the lowest structure and its references again, with no search of its own (so a looser form may be lower in it) and with the slab scaled to its own lattice, at 510 eV (570 for vdW-DF2). The free adsorbate is in a box, at Γ with 0.01 eV of smearing. The DFT code's cutoffs are the middle of a smooth edge, and its single points have its search for lower electronic states. The slab's runs have no spin.", "slab": "The slab was cut from the bulk crystal, with 4 atomic layers. The lowest 2 are held at the bulk's places. Its cell has 64 Ta, and one adsorbate on one side, which is 0.81 per nm².", "search": "The learned potential PET-MAD with D3 and another learned potential proposed poses from 208 starts and 48 further moves. DFT took a few steps in 9 trials, and went on to relax 3. The search was for the whole molecule, and didn't look for its reactions, whose products may lie much lower. Starts were put in contact, so a barrier may lie between the gas and a structure here.", "known_errors": "Against 21 measured energies of atoms, CH₃, CO and NO on late transition metals, most at a higher coverage than ours, r²SCAN+rVV10 failed our check. It missed them by 0.55 eV on average (23% of their mean), always binding too strongly, and changes between like cases by 0.14 eV (38%). The other methods' errors in the energies were 20% in rev-vdW-DF2, 8% in vdW-DF2 and 8% in RPBE. For CO and NO alone r²SCAN+rVV10's error was 51%, and it put CO on another site on 4 of 5 metals where it is measured on top. None of those adsorbates had Ge. Against the RPA on its own structures, on Cu, Ru, Mo and TiN, r²SCAN+rVV10 bound molecules more strongly by 0.42 eV on average (44%, in 38 cases), and atoms and radicals by 0.45 eV (12%, in 17). rev-vdW-DF2 did so by 21% and 13%. In 70 random cases, two searches that were at least as thorough as this one differed by over 0.05 eV in five (by up to 1.2 eV, or about 50%), and in a sixth only one of them found a minimum with the molecule whole. So a lower structure is missed in a few per cent or more. In 25 cases, 1.3 to 2 times the area moved the energy by 0.02 eV on average (1%), and 0.19 at most. On ten metallic faces two more held layers moved CO's and O's energies by 0.06 eV on average (2%), and by 0.13 at most.", "outcome": "No start stayed whole when DFT relaxed it, even one that began with no bond to the surface, so there is no value for the whole adsorbate. The rest is for the lowest product of those starts or of the same at other sites, which needn't be the lowest that there is.", "energy_of_that_product_eV": {"r²SCAN+rVV10": -5.5, "rev-vdW-DF2": -4.78, "vdW-DF2": -3.89, "RPBE": -4.26}, "agreement": "The 4 functionals agree on the sign. They span 1.61 eV, or 29% of r²SCAN+rVV10's value.", "in_r²SCAN+rVV10": {"geometry": {"about": "A bond here is a distance within 0.4 Å of the sum of two covalent radii, or 0.3 Å with H.", "binding": "It is split into GeH (bonded to the surface's Ta) and 3 × H (bonded to the surface's Ta). Within the adsorbate 3 Ge–H bonds opened.", "bonds_to_the_surface": {"adsorbate Ge (which had bonds to 4 H) to surface Ta": {"ang": [2.56, 2.57, 2.89, 2.92], "bond_index_ICOBI": [0.69, 0.67, 0.41, 0.39]}, "adsorbate H (which had bonds to 1 Ge) to surface Ta": {"ang": [1.98, 2.0, 2.01, 2.02, 2.02, 2.03, 2.04, 2.05, 2.05], "bond_index_ICOBI": [0.25, 0.26, 0.24, 0.25, 0.25, 0.25, 0.24, 0.23, 0.24]}}, "height_of_its_lowest_Ge_over_the_outermost_Ta_ang": 1.85, "its_most_changed_bonds_free_and_adsorbed_ang": {"Ge–H": [[1.519, 1.531]]}, "largest_move_in_the_slab_but_for_H_ang": {"Ta": 0.17}, "shortest_distance_to_its_periodic_images_ang": 7.32}, "rVV10's_term_within_the_whole_eV": -0.31, "bader_charges_e": {"net_on_the_adsorbate's_atoms": -2.56, "at_its_closest_bonds_before_and_after": {"adsorbate Ge (which had bonds to 4 H)": [1.32, -0.45], "adsorbate H (which had bonds to 1 Ge)": [-0.33, -0.62], "surface Ta": [-0.13, 0.35]}}, "dipole_of_the_free_adsorbate_debye": 0.0, "work_function_clean_and_covered_eV": [4.98, 4.91], "d_band_centre_of_the_clean_site_from_the_fermi_level_eV": {"Ta": 1.24}, "other_relaxed_structures": [{"binding": "It is split into GeH (bonded to the surface's Ta) and 3 × H (bonded to the surface's Ta). Within the adsorbate 3 Ge–H bonds opened.", "energy_from_the_same_zero_eV": -4.96}], "structure": {"about": "In Å, from the slab's nearest atom, with z along the outward normal.", "cell_ang": [[11.41, 0.0, 0.0], [-3.803, 10.757, 0.0], [0.0, 0.0, 24.0]], "adsorbate": ["Ge 2.92 -4.07 1.87", "H 5.51 -1.73 1.09", "H 4.40 0.94 1.10", "H 2.98 -4.06 3.40", "H 1.38 -0.91 1.10"], "nearest_atoms_of_the_slab": ["Ta 0.00 0.00 0.00", "Ta 5.78 -0.03 0.04", "Ta 6.84 -2.76 -0.01", "Ta 4.00 -2.60 0.07", "Ta 2.86 0.04 0.09", "Ta 4.81 2.64 0.04", "Ta 1.11 -2.68 0.11", "Ta 1.89 -5.50 0.02", "Ta 4.80 -5.37 0.05", "Ta 1.95 2.72 0.00", "Ta 3.87 1.33 -2.23", "Ta 1.98 -1.35 -2.22", "Ta 4.84 -1.35 -2.25", "Ta 8.62 -0.01 0.02", "Ta -1.79 -2.69 0.02", "Ta 7.66 2.67 -0.01"]}}, "as_the_other_functionals_relaxed_it": {"rev-vdW-DF2": {"lattice_longer_by_percent": 0.2, "bond_from_its_Ge_to_Ta_ang": 2.58}, "vdW-DF2": {"lattice_longer_by_percent": 2.7, "bond_from_its_Ge_to_Ta_ang": 2.64}, "RPBE": {"lattice_longer_by_percent": 1.4, "bond_from_its_Ge_to_Ta_ang": 2.61}}, "orbital_levels_from_the_vacuum_eV": {"about": "An empty level within 1.2 eV of the vacuum is left out.", "r²SCAN+rVV10": {"free_adsorbate": {"highest_filled": -8.66}}}, "runs_below": "They are those on the slab with its adsorbate, and any that ran out of memory. The references' had like inputs, and are left out with their warnings. The first steps were stopped after six on purpose, which the DFT code can call a failure.", "run_times": ["relaxations with a learned potential, and not DFT (69 atoms): 26 s on one shared H100.", "search for poses with the learned potential PET-MAD-S 1.6.0 and D3 (69 atoms): 553 s on 16 vCPUs (AMD EPYC).", "run in the DFT code that needed more memory, 10 runs: 212 to 909 s each on 8 vCPUs (AMD EPYC, Intel Xeon).", "r²SCAN+rVV10 first steps from several poses in the DFT code, 3 runs (69 atoms): 692 to 2,097 s each on 16 vCPUs (AMD EPYC, Intel Xeon).", "r²SCAN+rVV10 relaxation, 2 runs (69 atoms): 253 to 2,936 s each on 16 vCPUs (AMD EPYC, Intel Xeon).", "r²SCAN+rVV10 single point (69 atoms): 793 s on 16 vCPUs (Intel Xeon).", "r²SCAN+rVV10 single point (69 atoms): 631 s on 8 vCPUs (AMD EPYC).", "rev-vdW-DF2 relaxation (69 atoms): 427 s on 8 vCPUs (AMD EPYC).", "rev-vdW-DF2 single point (69 atoms): 200 s on 8 vCPUs (AMD EPYC).", "vdW-DF2 relaxation (69 atoms): 446 s on 16 vCPUs (Intel Xeon).", "vdW-DF2 single point (69 atoms): 255 s on 8 vCPUs (AMD EPYC).", "RPBE relaxation (69 atoms): 535 s on 8 vCPUs (AMD EPYC).", "RPBE single point (69 atoms): 331 s on 8 vCPUs (Intel Xeon)."]}